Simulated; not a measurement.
{"formula": "Na3NpO4(OH)2·6H2O", "space_group": "C2/c", "property": "magnetic ground state among collinear orders", "method": {"name": "r²SCAN+rVV10", "program": "dft", "known_error": "On compounds of Ce, Yb and the actinides in our tests, it told rightly whether a magnet has a net moment or is an antiferromagnet in 29 of 41, and gave moments to 30 of 43 that have no magnetic order."}, "notes": ["The values leave out spin–orbit coupling.", "Where empty 5f levels set the gap, that in r²SCAN+rVV10 can be far narrower than a hybrid functional's, and we haven't tested it against measurement.", "With spin–orbit coupling a gap in r²SCAN+rVV10 is usually too narrow, so it needn't be nearer the real one than the gap without."], "values": {"magnetic_order": "none", "kind_of_order_is_decided_in_this_method": true, "net_moment_μB_per_formula_unit": 0.0}, "structure": {"cell": {"a": 12.942, "b": 8.737, "c": 10.919, "beta": 118.07}, "sites": [["Na", "4e", 0, 0.5818, 0.25], ["Na", "8f", 0.1286, 0.1599, 0.3843], ["Np", "4c", 0.25, 0.25, 0], ["O", "8f", 0.0622, 0.0438, 0.1682], ["O", "8f", 0.0962, 0.3795, 0.0048], ["O", "8f", 0.1329, 0.391, 0.272], ["O", "8f", 0.1551, 0.233, 0.8036], ["O", "8f", 0.1562, 0.3267, 0.5623], ["O", "8f", 0.1936, 0.0597, 0.0246], ["H", "8f", 0.0233, 0.333, 0.9903], ["H", "8f", 0.0832, 0.0598, 0.7065], ["H", "8f", 0.0996, 0.0546, 0.1092], ["H", "8f", 0.1349, 0.3827, 0.1833], ["H", "8f", 0.1311, 0.4354, 0.5436], ["H", "8f", 0.1672, 0.3019, 0.6552], ["H", "8f", 0.2035, 0.4463, 0.3361]], "relaxed_in": "r²SCAN+rVV10", "starting_structure": "a calculated one from the Materials Project"}, "ground_state": {"method": "r²SCAN+rVV10", "program": "dft", "energy_above_hull_meV_per_atom": 2}, "notes_on_the_results": {"notes": ["No moments survive from a start with parallel spins."]}}